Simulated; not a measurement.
{"formula": "NbW5", "space_group": "Cmmm", "property": "electron–phonon coupling and superconductivity", "method": {"name": "Harmonic phonons and their coupling to the electrons by linear response in PBEsol, with spin–orbit coupling, and then the isotropic Eliashberg equations, with an assumed μ* of 0.13, the conventional value (arXiv:cond-mat/9604124), which we take at the phonons' root mean square energy", "program": "dft", "known_error": "In our tests on 11 heavy superconductors it gave 0.4 to 3.4 times the measured transition temperatures, and typically 0.8 times."}, "notes": ["The mesh of phonons stands for a supercell 13 Å wide. The electrons' smearing of 0.4 eV, with which the phonons were calculated, can hide a weak charge-density wave. For the sums over the Fermi surface, the phonons and their coupling were interpolated onto a much denser mesh.", "A transition temperature of zero means that none was found down to 0.1 K.", "It's in PBEsol since we don't run r²SCAN's linear response with spin–orbit coupling."], "caution": "Some of these results are doubtful; see the notes after them.", "structure": {"cell": {"a": 4.507, "b": 9.567, "c": 4.507}, "sites": [["Nb", "2a", 0, 0, 0], ["W", "2c", 0.5, 0, 0.5], ["W", "4i", 0, 0.3316, 0], ["W", "4j", 0, 0.1678, 0.5]], "relaxed_in": "r²SCAN", "starting_structure": "a calculated one from the Alexandria database"}, "values": {"electron_phonon_coupling_lambda": 0.21, "lambda_by_the_element_that_moves": {"Nb": 0.03, "W": 0.17}, "three_lowest_branches_share_of_lambda_percent": 18, "most_strongly_coupled_share_of_the_zone_that_gives_half_of_lambda_percent": 37, "superconducting_temperature_K": 0.0, "superconducting_temperature_at_other_mu_star_K": {"0.10": 0, "0.16": 0}, "superconducting_temperature_anisotropic_K": 0.0, "sommerfeld_coefficient_with_phonon_enhancement_mJ_per_K2_per_mol_of_formula_units": 6.7, "states_of_both_spins_at_fermi_level_per_eV_per_atom": 0.39, "plasma_energy_eV": 6.7, "root_mean_square_fermi_speed_1e6_m_per_s": 0.83, "coupling_weighted_logarithmic_mean_phonon_energy_meV": 20, "coupling_weighted_root_mean_square_phonon_energy_meV": 22, "lambda_times_mean_square_phonon_energy_meV2": 96, "phonon_energy_below_which_half_of_lambda_lies_meV": 20, "highest_phonon_energy_meV": 32}, "ground_state": {"method": "r²SCAN", "program": "dft", "energy_above_hull_meV_per_atom": 0, "magnetic_order": "none"}, "notes_on_the_results": {"notes": ["The values aren't for the structure given, but for the one to which it relaxes again in PBEsol without spin–orbit coupling, where its volume is 1.7% smaller.", "With an eighth of the points on the mesh for the Fermi surface, λ comes out 1% higher. The full mesh's density of states is within 3% of the converged one. The phonons' own mesh wasn't refined. The phonons were calculated directly at none of the wavevectors that would double the primitive cell, so an instability there could be missed."]}, "run_times": {"this_property": ["PBEsol single point, 2 runs (6 atoms): 5 s (96 k-points) and 12 s (972 k-points) on 4 vCPUs (Intel Xeon).", "PBEsol relaxation (6 atoms, 420 k-points, 6 steps): 10 s on 4 vCPUs (Intel Xeon).", "PBEsol+SOC DFPT electron–phonon coupling with its ground state, Boltzmann resistivity and Eliashberg equations (6 atoms, 6×6×6 k-mesh, 3×3×3 q-mesh, 18×18×18 fine k- and q-mesh): 32 min on 60 vCPUs (Intel Xeon).", "Together these used 32 vCPU-hours."]}}